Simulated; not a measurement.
{"formula": "Dy2W3O12", "space_group": "C2/c", "property": "Bader charges", "method": {"name": "r²SCAN, with Bader's analysis of the density", "program": "our DFT code", "known_error": "In our tests on ten compounds of lanthanides with 4f in the core, our DFT code's charge on the lanthanide was 0.03 to 0.08 e higher than VASP's, and no other element's differed by more."}, "notes": ["Sites are numbered by element in the order of the structure's list, and are given only where an element's atoms differ by 0.05 e or more.", "A Bader charge is not an oxidation state: in a salt it's usually smaller, and in an alloy it also counts how the atoms share the space.", "Our own script averages the atoms' charges, and gives any maximum of the density on a bond between two like atoms of a non-metal or metalloid to those atoms.", "The values leave out spin–orbit coupling.", "The remaining notes are on the crystal's structure and ground state.", "Dy is calculated as trivalent, with its 4f electrons held in the core, so their moment and levels are left out. Its PAW file is pslibrary's, regenerated with an added f projector that was set by agreement with VASP.", "The gap in r²SCAN is usually too narrow, but the 4f levels that are left out, above all Pr's and Tb's, can really lie inside a wide gap, and make the real one narrower still.", "The ground state's values with spin–orbit coupling are our DFT code's without it, plus the changes that VASP finds in r²SCAN, since our DFT code can't add it with our PAW files that hold 4f electrons in the core."], "structure": {"cell": {"a": 7.581, "b": 11.285, "c": 11.287, "beta": 109.21}, "sites": [["Dy", "8f", 0.1658, 0.1232, 0.0922], ["W", "4e", 0, 0.8684, 0.25], ["W", "8f", 0.1467, 0.3913, 0.5534], ["O", "8f", 0.0527, 0.2817, 0.441], ["O", "8f", 0.0613, 0.4625, 0.9217], ["O", "8f", 0.1339, 0.048, 0.458], ["O", "8f", 0.1296, 0.2086, 0.8931], ["O", "8f", 0.1692, 0.0404, 0.7203], ["O", "8f", 0.2239, 0.3172, 0.7017]], "relaxed_in": "r²SCAN", "starting_structure": "a calculated one from the Materials Project"}, "values": {"mean_charges_e": {"Dy": 2.31, "W": 3.04, "O": -1.14}, "charges_of_unlike_sites_e": {"O1": -1.05, "O2": -1.2, "O3": -1.21, "O4": -1.2, "O5": -1.08, "O6": -1.12}, "mean_basin_volumes_Å3": {"Dy": 13.1, "W": 9.8, "O": 14.2}}, "ground_state": {"method": "r²SCAN", "program": "our DFT code", "energy_above_hull_meV_per_atom": 0, "magnetic_order_without_4f_moments": "none"}, "run_times": {"this_property": ["Our DFT code, r²SCAN single point with Bader charges (34 atoms, 96 k-points): 27 s on 16 vCPUs (AMD EPYC)."]}}